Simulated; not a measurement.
{"formula": "SrZr(PO4)2", "space_group": "P-1", "property": "relaxed structure and formation energy", "method": {"name": "r²SCAN", "program": "dft", "known_error": "On oxides and halides in our tests, it missed measured formation enthalpies by 0.07 eV per atom and volumes by 1% on average. Its competing phases and elements may have used any of our builds. Put on one zero, their energies agreed within 0.13 meV per atom in nine of ten, but about one magnetic run in fifty ended in another state."}, "notes": ["A learned potential took the relaxation's first steps, and DFT finished it. No distortion of lower symmetry was looked for, except any that an order of spins or orbitals brings, so the crystal may be unstable against one.", "The hull is built from a list of measured and predicted phases of these elements, in the same method. Most of those were relaxed by a learned potential and then loosely by DFT, which in a few left the potential's cell as it was.", "In our tests the cohesive energies of 22 transition metals missed by 0.4 eV per atom on average, and a compound carries its elements' errors in proportion.", "A label such as P1 counts that element's sites, in the structure's order.", "Our list of phases has no other structure of this formula, so none was compared.", "The gap in r²SCAN is typically 20 to 30% too narrow, by our tests."], "values": {"formation_energy_eV_per_atom": -3.061, "energy_above_hull_meV_per_atom": 5, "cohesive_energy_eV_per_atom": 6.14, "band_gap_eV": 4.86, "gap_is_direct": false, "least_direct_gap_eV": 4.92, "density_g_per_cm3": 3.91, "volume_Å3_per_atom": 13.06, "magnetic_order": "none", "dimensions_of_bonding": 3, "is_polar": false, "nearest_neighbours_Å": {"P–O": 1.5, "Zr–O": 2.03, "Sr–O": 2.55}, "neighbours": {"Sr": "9 O at 2.55 to 3.05 Å", "Zr": "7 O at 2.03 to 2.29 Å", "P1 and P2": "4 O at 1.50 to 1.57 Å", "O1, O2, O7 and O8": "1 P at 1.54 to 1.56 Å, 1 Zr at 2.08 to 2.20 Å (P–O–Zr 102 to 142°) and 1 Sr at 2.62 to 2.73 Å", "O3": "1 P at 1.57 Å and 2 Zr at 2.18 and 2.29 Å", "O4": "1 P at 1.50 Å and 2 Sr at 2.55 and 2.85 Å", "O5": "1 P at 1.53 Å and 1 Zr at 2.03 Å (P–O–Zr 150°)", "O6": "1 P at 1.52 Å and 3 Sr (1 at 2.67, 1 at 2.73 and 1 at 3.05 Å)"}, "shortest_distances_of_other_pairs_Å": {"Sr–P": 3.31, "Zr–Zr": 3.74, "Sr–Zr": 3.86}, "lowest_mixture_of_other_formulas": [{"formula": "SrZr4(PO4)6", "space_group": "R-3", "share_of_atoms": 0.729, "formation_energy_eV_per_atom": -3.03, "structure_is_from": "the Materials Project"}, {"formula": "Sr3(PO4)2", "space_group": "R-3m", "share_of_atoms": 0.271, "formation_energy_eV_per_atom": -3.162, "structure_is_from": "the Materials Project"}], "energy_above_that_mixture_meV_per_atom": 5}, "structure": {"cell": {"a": 5.143, "b": 7.753, "c": 7.911, "alpha": 92.6, "beta": 95.97, "gamma": 90.35}, "sites": [["Sr", "2i", 0.1988, 0.0241, 0.2705], ["Zr", "2i", 0.1614, 0.5268, 0.2224], ["P", "2i", 0.2847, 0.2492, 0.872], ["P", "2i", 0.2995, 0.7098, 0.6251], ["O", "2i", 0.0617, 0.6858, 0.7281], ["O", "2i", 0.0878, 0.2574, 0.7091], ["O", "2i", 0.192, 0.4175, 0.9663], ["O", "2i", 0.2387, 0.0872, 0.961], ["O", "2i", 0.2697, 0.5803, 0.4732], ["O", "2i", 0.3105, 0.8971, 0.5778], ["O", "2i", 0.4301, 0.7266, 0.1679], ["O", "2i", 0.4518, 0.3335, 0.2594]], "relaxed_in": "r²SCAN", "before_relaxation": {"source": "a calculated one from the Materials Project", "space_group": "P-1", "cell": {"a": 5.192, "b": 7.852, "c": 8.027, "alpha": 92.3, "beta": 95.99, "gamma": 90.33}, "sites": [["Sr", "2i", 0.1988, 0.0229, 0.2681], ["Zr", "2i", 0.1614, 0.5259, 0.223], ["P", "2i", 0.284, 0.25, 0.8722], ["P", "2i", 0.2998, 0.7109, 0.623], ["O", "2i", 0.0618, 0.6861, 0.7252], ["O", "2i", 0.0887, 0.2595, 0.7097], ["O", "2i", 0.189, 0.4159, 0.967], ["O", "2i", 0.238, 0.087, 0.9589], ["O", "2i", 0.2717, 0.583, 0.472], ["O", "2i", 0.3102, 0.8977, 0.5765], ["O", "2i", 0.4308, 0.7252, 0.1662], ["O", "2i", 0.4518, 0.3323, 0.2615]]}}, "notes_on_the_results": {"notes": ["Through its 9 O, Sr shares edges with 3 Sr, 2 Zr and 3 P, and corners with 2 Sr and 3 P. Through its 7 O, Zr shares edges with 2 Sr, 1 Zr and 1 P, and corners with 5 P. Through its 4 O, P1 shares edges with 1 Sr and 1 Zr, and corners with 2 Sr and 2 Zr. Through its 4 O, P2 shares edges with 2 Sr, and corners with 1 Sr and 3 Zr.", "The formation energy is relative to fcc Sr (ferromagnetic in r²SCAN, unlike the real metal; the moments lower that metal by about 8 meV per Sr atom), ω-Zr (lower in r²SCAN than its usual form), black P (measured enthalpies usually start from red P or else from white P, which lies higher) and O₂ molecules.", "The relaxed crystal is itself among the listed phases, one from the Materials Project, and the Materials Project or the COD lists a sample in its space group.", "No moments survive from a start with parallel spins.", "The band gap is indirect, from the zone-boundary point k = (0, 0.5, 0) to the zone-boundary point k = (0, 0, 0.5). The least direct gap lies at a point near k = (0.02, 0.22, −0.07). Here k is in the reciprocal axes of the conventional cell."]}, "run_times": {"relaxation_and_ground_state": ["The learned potential PET-MAD, first guess at the structure, which DFT may not use (24 atoms): 13 s on 4 vCPUs (AMD EPYC).", "r²SCAN single point, 2 runs (24 atoms): 30 s (36 k-points, spin-polarised) and 40 s (128 k-points) on 4 vCPUs (Intel Xeon 6975P-C).", "r²SCAN relaxation (24 atoms, 36 k-points, 5 steps): 37 s on 4 vCPUs (Intel Xeon).", "r²SCAN single point with band energies (24 atoms, 36 k-points, bands at 128 k-points): 3 s on one H100 GPU.", "r²SCAN single point with band energies (24 atoms, 36 k-points, bands at 45 k-points): 36 s on 4 vCPUs (Intel Xeon Platinum 8259CL).", "Together these used 10 vCPU-minutes and 3 s of an H100."]}}